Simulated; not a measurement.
{"material": "amorphous Si₈₂Y₁₈ oxynitride with 40% N", "family": "silicate, aluminate and oxynitride glasses", "design": {"Al": 0, "Mg": 0, "Sr": 0, "La": 0, "Y": 18, "Sc": 0, "Ta": 0, "Ti": 0, "nitrogen": 40}, "nominal_atomic_percent": {"Si": 31.64, "Y": 6.95, "O": 36.85, "N": 24.57}, "method": "A learned potential (a NEP fitted to r²SCAN) cooled 16 melts of about 399 atoms from 4176 K at 7 K/ps in LAMMPS. Anions were kept from pairing in the melts, and any percentage of N in the name is of the anions. The densities and neighbours are the potential's, at 300 K, over the 16 that stayed amorphous. The mean coordination counts the anions around a cation, which lie within 2.1 Å of Si and 3 Å of Y, or 0.1 Å more for nitrogen. The neighbours are counted in the same way. The rest are means over small cells, which the potential quenched faster. r²SCAN in the DFT code relaxed the atoms without spin, in a cell whose volume the potential had set, and HSE06 was run on the result. A gap lies between a cell's highest filled and lowest empty levels at Γ, so tail and defect states count. The formation energy is from the elements' crystals and O₂ and N₂ molecules, with no correction. The quench is many orders of magnitude faster than any real melt's, and the glass has no hydrogen or pores, so a deposited film may be denser or lighter. This composition may crystallise, unmix or lose nitrogen when it is really melted.", "check_against_measurements": {"summary": "This method's density was compared with 56 measurements on bulk silicate, aluminate and oxynitride glasses, of which 23 were new after the potential's last refit. It was 4% low on average and 11% low at worst, in the only glass with Ta, and a change between two glasses was off by 3.7% (root mean square). Only one glass had Ti, and every one with nitrogen also had Mg, Sr, Sc, Y or La. The number density is the same quantity over the known mean mass, so it has the same errors. No deposited film was compared, and nor was any gap, formation energy or coordination number.", "properties": {"density": {"bar": "met", "least_change_taken_as_resolved": "8%"}, "number density": {"bar": "met", "least_change_taken_as_resolved": "8%"}}}, "density_g_per_cm3": {"mean": 3.164, "standard_error": 0.01}, "atoms_per_nm3": {"mean": 78.09, "standard_error": 0.236}, "mean_coordination": {"mean": 4.433, "standard_error": 0.011}, "formation_energy_ev_per_atom": {"mean": -2.21, "standard_error": 0.005}, "r2scan_gap_ev": {"mean": 3.514, "standard_error": 0.067}, "hse06_gap_ev": {"mean": 4.412, "standard_error": 0.076}, "each_glass_density_g_per_cm3": [3.12, 3.17, 3.177, 3.152, 3.203, 3.16, 3.154, 3.179, 3.117, 3.184, 3.204, 3.146, 3.069, 3.173, 3.233, 3.18], "neighbours": {"Si": {"O": {"number": 1.987, "distance_angstrom": 1.649}, "N": {"number": 2.02, "distance_angstrom": 1.733}}, "Y": {"O": {"number": 4.167, "distance_angstrom": 2.39}, "N": {"number": 2.207, "distance_angstrom": 2.487}}}, "small_cells": {"asked": 6, "relaxed": 6, "with_hse06": 6, "whose_relaxation_ended_early": 0, "with_crystalline_order": 0}, "run_times": ["a learned potential's quench at 7 K/ps in LAMMPS, 4 melts to a run, 4 runs (399 to 402 atoms): 3,814 to 5,726 s each on 4 vCPUs (AMD EPYC).", "a learned potential's quench of 6 small cells in LAMMPS (78 atoms): 306 s on 4 vCPUs (AMD EPYC).", "r²SCAN relaxation, 6 runs (78 to 80 atoms): 20 to 54 s each on 16 vCPUs (AMD EPYC, Intel Xeon).", "r²SCAN single point, 6 runs (78 to 80 atoms): 5 to 15 s each on 16 vCPUs (AMD EPYC, Intel Xeon).", "HSE06 single point, 6 runs (78 to 80 atoms): 11 to 40 s each on 16 vCPUs (AMD EPYC, Intel Xeon)."]}